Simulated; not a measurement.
{"formula": "GeNF", "space_group": "Cmc2_1", "property": "Raman spectrum", "method": {"name": "harmonic modes at Γ, from force constants by displacements in r²SCAN+rVV10, and Born charges and Raman tensors by perturbation theory in r²SCAN, with Placzek's formula for a powder's areas at 532 nm and 300 K, off resonance", "program": "The DFT code, with our own scripts for the modes, their symmetries and their areas", "known_error": "In our tests on 40 insulators, half of 110 measured Raman lines were met within 1.4%, and nine in ten within 7%; the line of largest area was the one that is measured strongest in 8 of 10 crystals (whose spectra we took from memory), and no efficiency was set against a measured one."}, "notes": ["Strongest means of largest area. Widths aren't calculated, and a narrow line may stand taller.", "Only a few kinds of bond are examined in naming a mode's motion, so it may also stretch others.", "Stability away from Γ wasn't calculated.", "The remaining notes are on the crystal's structure and ground state.", "The gap in r²SCAN+rVV10 is typically 20 to 30% too narrow, by our tests."], "caution": "The crystal's structure or ground state is in some doubt; see the notes after the results.", "values": {"lines_allowed_by_symmetry": 15, "strongest_line_cm-1": 209, "strongest_line_percent_of_area": 40, "strongest_line_efficiency_1e-9_per_cm_per_sr": 150, "total_efficiency_1e-9_per_cm_per_sr": 370, "lines": [{"frequency_cm-1": 69, "symmetry": "A2", "area_percent_of_strongest": 35, "kinetic_energy_and_motion": "F 94%"}, {"frequency_cm-1": 127, "symmetry": "A1", "area_percent_of_strongest": 38, "kinetic_energy_and_motion": "F 66%, N 19%"}, {"frequency_cm-1": 144, "symmetry": "B1", "area_percent_of_strongest": 13, "kinetic_energy_and_motion": "F 82%, Ge 15%"}, {"frequency_cm-1": 193, "symmetry": "A2", "area_percent_of_strongest": "<1", "kinetic_energy_and_motion": "Ge 85%"}, {"frequency_cm-1": 209, "symmetry": "A1", "area_percent_of_strongest": 100, "kinetic_energy_and_motion": "Ge 73%, F 27%"}, {"frequency_cm-1": 309, "symmetry": "A1", "area_percent_of_strongest": 4, "kinetic_energy_and_motion": "N 79%"}, {"frequency_cm-1": 309, "symmetry": "B2", "area_percent_of_strongest": 9, "kinetic_energy_and_motion": "F 90%"}, {"frequency_cm-1": 362, "symmetry": "B2", "area_percent_of_strongest": "<1", "kinetic_energy_and_motion": "N 87%"}, {"frequency_cm-1": 403, "symmetry": "B2", "area_percent_of_strongest": "<1", "kinetic_energy_and_motion": "Ge 89%"}, {"frequency_cm-1": 676, "symmetry": "B2", "area_percent_of_strongest": 1, "kinetic_energy_and_motion": "F 79%, Ge 20%; stretches Ge–F"}, {"frequency_cm-1": 692, "symmetry": "A1", "area_percent_of_strongest": 45, "kinetic_energy_and_motion": "F 79%, Ge 21%; stretches Ge–F"}, {"frequency_cm-1": 785, "symmetry": "B1", "area_percent_of_strongest": 2, "kinetic_energy_and_motion": "N 84%, Ge 16%; stretches Ge–N"}, {"frequency_cm-1": 808, "symmetry": "A1", "area_percent_of_strongest": 2, "kinetic_energy_and_motion": "N 88%; stretches Ge–N"}, {"frequency_cm-1": 813, "symmetry": "A2", "area_percent_of_strongest": "<1", "kinetic_energy_and_motion": "N 89%; stretches Ge–N"}, {"frequency_cm-1": 899, "symmetry": "B2", "area_percent_of_strongest": "<1", "kinetic_energy_and_motion": "N 98%; stretches Ge–N"}], "optical_modes_by_where_symmetry_allows_them": {"Raman": "3A2", "Raman and infrared": "5A1 + 2B1 + 5B2"}, "mean_electronic_permittivity": 3.37}, "structure": {"cell": {"a": 3.056, "b": 9.644, "c": 5.147}, "sites": [["Ge", "4a", 0, 0.1917, 0], ["N", "4a", 0, 0.2692, 0.3258], ["F", "4a", 0, 0.0159, 0.0668]], "relaxed_in": "r²SCAN+rVV10", "starting_structure": "a calculated one from the Alexandria database"}, "ground_state": {"method": "r²SCAN+rVV10", "program": "dft", "energy_above_hull_meV_per_atom": 29, "magnetic_order": "none"}, "notes_on_the_results": {"notes": ["In the vibration at 209 cm⁻¹, with the largest move of an atom taken as 0.1 Å, the first-order changes of length include +0.02 to +0.03 Å for Ge–N (1.81 to 1.84 Å long, and changing most at 1.84).", "Polar modes are given at their transverse frequencies, with only the Raman area that is scattered within about 15 cm⁻¹ of those. Their longitudinal and oblique waves scatter at other frequencies, up to 944 cm⁻¹, and are left out of the lines, the total and the shares.", "The remaining notes are on the crystal's structure and ground state.", "In a separate calculation of its elastic constants at 0 K, a strain lowered the structure's energy, so it came out mechanically unstable. These values are for it undistorted.", "The crystal lies 29 meV per atom above another structure of this formula, one from our own calculations in space group Pca2_1."]}, "run_times": {"this_property": ["r²SCAN+rVV10 finite-difference Γ-point phonons with their ground state (6 atoms, 144 k-points): 21 s on 16 vCPUs (Intel Xeon).", "r²SCAN DFPT permittivity and Born charges with their ground state (6 atoms, 144 k-points, further k-points of its own for the field's response): 27 s on 4 vCPUs (Intel Xeon).", "r²SCAN DFPT Raman tensors and χ⁽²⁾ with their ground state (6 atoms, 75 k-points, 847-point k-mesh for the density and further k-points of its own for the field's response): 1.9 min on 16 vCPUs (Intel Xeon).", "Together these used 37 vCPU-minutes."]}}